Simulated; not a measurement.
{"formula": "LaPt4GaAl2", "space_group": "R-3m", "property": "orbital make-up of the electronic states", "method": {"name": "r²SCAN, with Löwdin's projections of the states", "program": "our DFT code", "known_error": "In our tests on 61 crystals, our DFT code and VASP agreed within 0.05 eV on a centre and 1 point on a share nine times in ten, but another choice of orbitals often changes a share by 10 to 60% of itself, and typically moves a centre by 0.1 eV, or by 0.3 for an early metal's d and 0.7 for a metal's p."}, "notes": ["Our DFT code projects the states on free atoms' orbitals, made orthogonal by Löwdin's method, and our own script averages over energy, so counts and shares are approximate.", "A shell's centre is the mean energy of the middle 80% of its filled states, over all its element's atoms, and its marks are the means around their 10% and 90% points. Its count includes its share of the bonds, so a formally empty shell has one too.", "Energies are from the Fermi level, and states are counted down to −12 eV, or −17 for La 5d, Ga 4s, Ga 4p and Al 3p. A shell may have gaps between its marks, so its centre is a mean and needn't be a level. Weight in a distant band can pull a mark far out, and the centre too.", "Densities of states are of both spins, and are converged to about 5%, except beside narrow peaks and in dips. Those at the Fermi level are averaged over about 0.1 eV, so beside a steep edge they take in its tail.", "The rest of the states lies in shells that aren't named, such as most elements' outer s, or in no orbital, as between the atoms. Most metals' empty p shells aren't projected on, so their neighbours' counts and shares take in part of that weight.", "The d shell of La is wide enough to take in part of the neighbours' states, so its weight in the filled states and at the Fermi level can be too high.", "The f shell of La is empty in the free atom, so its count is mixed in from other states, and its weight in the filled states and at the Fermi level depends much on the projection.", "These states are calculated without spin–orbit coupling, which would split Pt 5d."], "values": {"filled_shells": {"La 5d": {"electrons_per_atom": 2.0, "centre_eV": -2.38, "lower_mark_eV": -5.7, "upper_mark_eV": -0.5}, "La 4f": {"electrons_per_atom": 0.2, "centre_eV": -1.88, "lower_mark_eV": -4.4, "upper_mark_eV": -0.3}, "Pt 5d": {"electrons_per_atom": 9.0, "centre_eV": -3.86, "lower_mark_eV": -6.0, "upper_mark_eV": -2.1}, "Ga 4s": {"electrons_per_atom": 1.1, "centre_eV": -8.26, "lower_mark_eV": -10.9, "upper_mark_eV": -1.9}, "Ga 4p": {"electrons_per_atom": 2.2, "centre_eV": -5.46, "lower_mark_eV": -8.5, "upper_mark_eV": -1.0}, "Al 3p": {"electrons_per_atom": 2.2, "centre_eV": -4.02, "lower_mark_eV": -8.5, "upper_mark_eV": -0.7}}, "states_at_the_fermi_level_per_eV_per_atom": 0.24, "mean_states_per_eV_per_atom_in_ranges_from_the_fermi_level": {"−1.5 to 0 eV": 0.4, "−0.3 to 0 eV": 0.27, "0 to 0.3 eV": 0.21, "0 to 1.5 eV": 0.38}, "shares_at_the_fermi_level_percent": {"Al 3p": 24, "Pt 5d": 23, "La 5d": 17, "Ga 4p": 10, "La 4f": 3, "Ga 4s": 2, "the rest": 21}, "states_at_the_fermi_level_per_eV_per_atom_of_its_element": {"La 5d": 0.32, "La 4f": 0.05, "Pt 5d": 0.11, "Ga 4s": 0.038, "Ga 4p": 0.2, "Al 3p": 0.22}}, "structure": {"cell": {"a": 4.271, "c": 27.078}, "sites": [["La", "3a", 0, 0, 0], ["Pt", "6c", 0, 0, 0.1365], ["Pt", "6c", 0, 0, 0.4065], ["Ga", "3b", 0, 0, 0.5], ["Al", "6c", 0, 0, 0.2388]], "relaxed_in": "r²SCAN", "starting_structure": "a calculated one from the Alexandria database"}, "ground_state": {"method": "r²SCAN", "program": "our DFT code", "energy_above_hull_meV_per_atom": 69, "magnetic_order": "none"}, "notes_on_the_results": {"notes": ["Within 1.5 eV of the Fermi level the density of states, per eV and atom and averaged over about 0.1 eV, is highest (0.51) at −1.00 eV. Within 1.5 eV of the Fermi level it is lowest (0.18) at +0.35 eV."]}, "run_times": {"this_property": ["Our DFT code, r²SCAN single point with density of states (8 atoms, 10×10×10 k-mesh, 18×18×18 k-mesh for the density of states): 27 s on 16 vCPUs (AMD EPYC)."]}}